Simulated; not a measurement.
{"formula": "KAg(SO4)2", "space_group": "P-1", "property": "relaxed structure and formation energy", "method": {"name": "r²SCAN", "program": "dft", "known_error": "On oxides and halides in our tests, it missed measured formation enthalpies by 0.07 eV per atom and volumes by 1% on average. Its competing phases and elements may have used any of our builds. Put on one zero, their energies agreed within 0.13 meV per atom in nine of ten, but about one magnetic run in fifty ended in another state."}, "notes": ["The hull is built from a list of measured and predicted phases of these elements, in the same method. Most of those were relaxed by a learned potential and then loosely by DFT, which in a few left the potential's cell as it was.", "In our tests the cohesive energies of 22 transition metals missed by 0.4 eV per atom on average, and a compound carries its elements' errors in proportion.", "A label such as O1 counts that element's sites, in the structure's order.", "The formation energy is relative to bcc K, fcc Ag, orthorhombic S₈ and O₂ molecules.", "Our list of phases has no other structure of this formula, so none was compared.", "In our tests on oxides and fluorides of Cu or Ag that is beyond divalent, the gap in r²SCAN was typically 45 to 65% narrower than HSE06's, which may itself be too wide."], "values": {"formation_energy_eV_per_atom": -1.314, "energy_above_hull_meV_per_atom": 23, "cohesive_energy_eV_per_atom": 4.01, "band_gap_eV": 1.15, "gap_is_direct": false, "least_direct_gap_eV": 1.31, "density_g_per_cm3": 3.31, "volume_Å3_per_atom": 14.19, "magnetic_order": "none", "dimensions_of_bonding": 3, "is_polar": false, "nearest_neighbours_Å": {"S–O": 1.45, "Ag–O": 2.02, "K–O": 2.79}, "neighbours": {"K": "10 O at 2.79 to 3.23 Å [2 more O at 3.86 Å]", "Ag": "4 O at 2.02 Å [AgO₄ square]", "S": "4 O (2 at 1.45, 1 at 1.51 and 1 at 1.53 Å)", "O1": "1 S at 1.51 Å and 1 Ag at 2.02 Å (S–O–Ag 132°)", "O2": "1 S at 1.53 Å, 1 Ag at 2.02 Å (S–O–Ag 121°) and 1 K at 2.79 Å", "O3": "1 S at 1.45 Å and 3 K (1 at 2.83, 1 at 3.04 and 1 at 3.23 Å)", "O4": "1 S at 1.45 Å and 1 K at 2.92 Å"}, "shortest_distances_of_other_pairs_Å": {"K–S": 3.46}, "lowest_mixture_of_other_formulas": [{"formula": "AgSO4", "space_group": "C2/c", "share_of_atoms": 0.5, "formation_energy_eV_per_atom": -1.013, "structure_is_from": "the Materials Project"}, {"formula": "K2S2O7", "space_group": "C2/c", "share_of_atoms": 0.458, "formation_energy_eV_per_atom": -1.808, "structure_is_from": "the Materials Project"}, {"formula": "O2", "space_group": "C2/m", "share_of_atoms": 0.042, "formation_energy_eV_per_atom": -0.028, "structure_is_from": "the Materials Project"}], "energy_above_that_mixture_meV_per_atom": 23}, "structure": {"cell": {"a": 4.413, "b": 4.926, "c": 8.602, "alpha": 76.87, "beta": 85.49, "gamma": 69.19}, "sites": [["K", "1a", 0, 0, 0], ["Ag", "1b", 0, 0, 0.5], ["S", "2i", 0.4132, 0.3587, 0.2717], ["O", "2i", 0.2138, 0.3062, 0.4192], ["O", "2i", 0.2548, 0.8878, 0.7046], ["O", "2i", 0.2864, 0.3323, 0.1277], ["O", "2i", 0.4357, 0.6467, 0.2673]], "relaxed_in": "r²SCAN", "before_relaxation": {"source": "a calculated one from the Open Quantum Materials Database", "space_group": "P-1", "cell": {"a": 4.327, "b": 4.915, "c": 8.577, "alpha": 76.86, "beta": 85.43, "gamma": 68.69}, "sites": [["K", "1a", 0, 0, 0], ["Ag", "1b", 0, 0, 0.5], ["S", "2i", 0.4126, 0.3527, 0.2625], ["O", "2i", 0.1986, 0.3228, 0.4103], ["O", "2i", 0.2566, 0.9104, 0.7075], ["O", "2i", 0.2824, 0.323, 0.1186], ["O", "2i", 0.451, 0.638, 0.253]]}}, "notes_on_the_results": {"notes": ["DFT reaches this structure both by itself and after a learned potential has taken the relaxation's first steps. No distortion of lower symmetry was looked for, except any that an order of spins or orbitals brings, so the crystal may be unstable against one.", "Through its 4 O, Ag shares corners with 4 S. Through its 4 O, S shares corners with 2 Ag. That count leaves out K.", "No lower state came from starting with parallel or opposed spins.", "The band gap is indirect, from the zone-boundary point k = (0.5, 0.5, 0.5) to a point near k = (0.15, 0.15, −0.06). The least direct gap lies at the zone-boundary point k = (0.5, 0.5, 0.5). Here k is in the reciprocal axes of the conventional cell."]}, "run_times": {"relaxation_and_ground_state": ["The learned potential PET-MAD, first guess at the structure, which DFT may not use (12 atoms): 24 s on 4 vCPUs (AMD EPYC).", "r²SCAN single point, 3 runs: from 9 s (24 atoms, 24 k-points, spin-polarised, light settings) to 12 s (12 atoms, 252 k-points) on 16 vCPUs (Intel Xeon), summing to 31 s.", "r²SCAN single point, 3 runs (12 atoms): from 6 s (40 k-points, light settings) to 17 s (72 k-points, spin-polarised) on 4 vCPUs (Intel Xeon), summing to 30 s.", "r²SCAN relaxation, 2 runs (12 atoms): 5 s (40 k-points, 6 steps) and 14 s (75 k-points, 8 steps) on 16 vCPUs (Intel Xeon).", "r²SCAN single point with band energies (12 atoms, 75 k-points, bands at 228 k-points): 11 s on 16 vCPUs (Intel Xeon).", "r²SCAN single point with band energies, 2 runs (12 atoms, 75 k-points): 14 s (bands at 15 k-points) and 20 s (bands at 52 k-points) on 4 vCPUs (Intel Xeon).", "Together these used 22 vCPU-minutes."]}}